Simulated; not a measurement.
{"compound": "Fe(C11H19Si)2", "formula": "C22H38FeSi2", "g_per_mol": 414.6, "ligands_with_charges_guessed_from_their_bond_lengths": {"C11H19Si": "CC(C)(C)[Si](C)(C)[c-]1cccc1, bound by 5 C"}, "crystal": "The start is a measured structure (at 100 K, Abri et al., 2013, doi:10.1107/S1600536812049069; COD 2237171). As it's used here, it's in Pbcn and is made of molecules, with 4 C22H38FeSi2 in a primitive cell.", "method": "Plane-wave PAW DFT in VASP 6.6.1, at 520 eV, without spin–orbit coupling. rev-vdW-DF2 relaxed the crystal, with its cell and in its starting symmetry unless a mode at Γ proved clearly unstable, and the free molecule. r²SCAN-D4, r²SCAN+rVV10 and, in all but the dearest crystals, PBE0-D4 are single points on those structures. The compound is taken to stay this crystal and to evaporate whole: melting, other crystal forms, the loss of a ligand and decomposition weren't calculated, so a value doesn't show that it can be sublimed. Each molecule is in a cube that keeps it over 9 Å from its images, with a dipole correction. The crystal's k-mesh is 3×2×1 for its energies, in a primitive cell of 7.0×12.1×26.3 Å, and repeats over at least 10.5 Å for its relaxation. PBE0's exact exchange is cut off at 7 Å in both phases. No larger or smaller molecule was tried in the vapour. Its vibrations weren't calculated, so it has no vapour pressure, and the crystal's stability is untested.", "known_errors": ["In a check against measurements, rev-vdW-DF2 met our marks for enthalpies and temperatures, but missed our mark for changes between like compounds. They're mostly halides, carbonyls, cyclopentadienyls and β-diketonates, with no amide or alkoxide. Some vibrations, single points and gases' shapes were redone after its first scores.", "On 69 measured crystals the enthalpy's mean error was 13% in rev-vdW-DF2, 13% in r²SCAN-D4, 19% in r²SCAN+rVV10 and 11% in PBE0-D4, with biases of +8%, +3%, +17% and +3%. Part of that is the measurements', as two of one compound differ by 13% on average, in the 39 that have several. In rev-vdW-DF2 the change between 92 like pairs was off by 14 kJ/mol (81% of its mean size), with the right sign in 40 of the 53 changes of 10 kJ/mol or more.", "On 29, the kelvins at which a measured pressure is reached were off by 8%, 12%, 8% and 12%, in that order of methods, and the pressures by a mean 1.0, 1.6, 1.0 and 1.7 powers of ten. For the 16 metal-organics, hypothetical packings included, log10 of the calculated pressure over the measured one averaged +1.2, +1.9, +0.1 and +2.4, and 9 M(acac)3's entropies of sublimation were 12 to 20% too high, which r²SCAN+rVV10's high enthalpies offset.", "Hypothetical packings were off by 24% in 25 enthalpies and 15% in 6 temperatures, in rev-vdW-DF2. The worst temperature, ZrBr4's, was off by -44%.", "A second DFT program, our DFT code, repeated 44 early crystals' static energies on the same structures. It differed by a mean 1.5% in r²SCAN+rVV10, but was always lower in rev-vdW-DF2: by 4 to 7% for compounds with carbon, and by up to 18% for halides.", "In small crystals, 680 eV (six tested) or finer grids (five) moved the static energies by 0.6% at most. Another 3 Å on the least vacuum and the mesh's least repeat (eleven) moved them by up to 0.3%, or 2% in SbI3. A larger cell for the vibrations moved six crystals' entropies by up to 1.6%, and their lowest optical modes by up to 7%, but in 39 whose first cell had forces of over 0.04 eV/Å it moved the entropy by up to 6%, and in 17 of those a low mode by 10 to 58%. ", "For a random 30 early molecules of over 35 atoms, a longer search of the gas's shapes, from another seed, gained at most 0.6 kJ/mol (0.3% of the static energy). "], "spin": {"net_unpaired_electrons": "0", "about": "No other spin of the crystal's own molecule was calculated."}, "sublimation": [{"change": "Fe(C11H19Si)2, crystal → Fe(C11H19Si)2, gas", "static_energy_kJ_per_mol": {"rev-vdW-DF2": 140.4, "r²SCAN-D4": 122.1, "r²SCAN+rVV10": 143.2, "PBE0-D4": 115.4, "range": "27.8 kJ/mol, 21% of their mean size"}, "enthalpy_at_298_K_kJ_per_mol_guessed_as_2RT_less": {"rev-vdW-DF2": 135.4, "r²SCAN-D4": 117.2, "r²SCAN+rVV10": 138.3, "PBE0-D4": 110.4, "range": "27.9 kJ/mol, 22% of their mean size"}}], "parts_of_the_first_static_energy_kJ_per_mol": {"parting_the_rigid_molecules_in_rev-vdW-DF2": 142.5, "their_relaxing_in_the_gas_in_rev-vdW-DF2": -2.1, "the_D4_term_of_r²SCAN-D4": 89.0, "the_D4_term_of_PBE0-D4": 138.4}, "in_rev-vdW-DF2": {"mean_bonds_Å": {"measured": {"Fe–C": 2.048}, "relaxed_crystal": {"Fe–C": 2.037}, "gas": {"Fe–C": 2.038}}, "crystal": {"density_g_per_cm3": 1.233, "short_contacts_between_molecules_Å": {"C···C": 3.17, "H···H": 2.15, "C···H": 2.84}, "space_group": "Pbcn", "hall_symbol": "-P 2n 2ab", "cell_Å_and_degrees": [7.038, 12.06, 26.307, 90.0, 90.0, 90.0], "fractional_sites": "Fe 0.0000 0.0351 0.7500; Si 0.0331 0.1158 0.8778; C 0.3134 0.0111 0.9374; C 0.3953 0.2002 0.9049; C 0.1616 0.1791 0.9762; C 0.8507 0.0144 0.9018; C 0.9225 0.2560 0.8666; C 0.2349 0.1276 0.9265; C 0.2808 0.0653 0.7363; C 0.2520 0.9522 0.7509; C 0.2116 0.1343 0.7765; C 0.1652 0.9519 0.8003; C 0.1386 0.0651 0.8169; H 0.4361 0.0162 0.9636; H 0.3632 0.9697 0.9025; H 0.2059 0.9572 0.9554; H 0.5149 0.2052 0.9322; H 0.3462 0.2856 0.8976; H 0.4515 0.1663 0.8690; H 0.2763 0.1814 0.0051; H 0.0432 0.1311 0.9927; H 0.1122 0.2651 0.9706; H 0.7286 0.0086 0.8758; H 0.7957 0.0394 0.9394; H 0.9106 0.9304 0.9057; H 0.7979 0.2488 0.8414; H 0.8734 0.2937 0.9024; H 0.0230 0.3143 0.8487; H 0.3441 0.0934 0.7009; H 0.2868 0.8801 0.7278; H 0.2100 0.2246 0.7762; H 0.1197 0.8782 0.8210"}, "gas": {"Fe(C11H19Si)2": {"search": "The learned potential OrbMol-v2 relaxed 40 shaken starts, with any groups turned, and no other isomer tried. DFT relaxed the shape that it has in the crystal's start, and the potential's lowest. The first ended lower, by 0.5 kJ/mol. One ring was then turned halfway to its next atom and it was relaxed again, which gained under 0.3 kJ/mol, if anything.", "ligand_atoms_at_bonding_distance": "Fe has 10 C", "dipole_D": 0.19, "structure_Å": "Fe -0.497 -0.407 -0.003; Si -1.671 2.584 1.452; Si 2.214 -2.139 -1.449; C -2.960 2.308 3.956; C -0.607 3.155 4.013; C -2.457 4.657 3.233; C 1.708 -3.334 -3.963; C 3.002 -1.193 -3.999; C 4.105 -3.307 -3.223; C -3.310 2.597 0.522; C -0.410 3.674 0.574; C 1.899 -3.754 -0.530; C 3.526 -1.121 -0.556; C -1.938 3.210 3.245; C 2.789 -2.513 -3.240; C 0.427 -0.997 1.719; C -0.910 -1.504 1.664; C -1.642 -0.587 -1.679; C -0.882 0.625 -1.721; C 0.362 0.430 1.638; C -1.797 -0.385 1.556; C -0.720 -1.677 -1.571; C 0.505 0.280 -1.633; C -1.022 0.834 1.539; C 0.628 -1.157 -1.541; H -3.102 2.644 5.000; H -2.626 1.258 3.987; H -3.947 2.337 3.466; H -0.755 3.497 5.054; H 0.158 3.807 3.560; H -0.201 2.131 4.053; H -2.614 5.013 4.268; H -3.422 4.745 2.707; H -1.745 5.347 2.753; H 2.017 -3.533 -5.007; H 0.745 -2.799 -3.998; H 1.539 -4.310 -3.480; H 3.315 -1.399 -5.040; H 3.789 -0.573 -3.537; H 2.078 -0.593 -4.042; H 3.998 -4.273 -2.704; H 4.919 -2.747 -2.734; H 4.431 -3.524 -4.257; H -3.180 2.250 -0.515; H -3.741 3.610 0.485; H -4.052 1.938 1.000; H -0.229 3.319 -0.452; H -0.757 4.718 0.513; H 0.559 3.676 1.099; H 1.577 -3.564 0.505; H 2.807 -4.375 -0.491; H 1.110 -4.348 -1.017; H 3.206 -0.880 0.469; H 4.480 -1.667 -0.491; H 3.721 -0.169 -1.074; H 1.335 -1.594 1.787; H -1.198 -2.554 1.675; H -2.728 -0.663 -1.698; H -1.288 1.632 -1.786; H 1.220 1.102 1.627; H -2.881 -0.446 1.469; H -0.994 -2.728 -1.491; H 1.331 0.989 -1.612"}}}, "run_times": ["r²SCAN single point on a molecule, to choose its spin, in VASP (63 atoms): 84 s on 16 vCPUs (AMD EPYC).", "rev-vdW-DF2 relaxation of a crystal and its cell in VASP (252 atoms): 2,449 s on 32 vCPUs (Intel Xeon).", "single points on a crystal, up to r²SCAN+rVV10, in VASP (252 atoms): 1,141 s on 32 vCPUs (AMD EPYC).", "single points on a crystal, up to PBE0, in VASP (252 atoms): 15,416 s on 32 vCPUs (AMD EPYC).", "rev-vdW-DF2 single point on a molecule in its crystal's shape, in VASP (63 atoms): 344 s on 16 vCPUs (AMD EPYC).", "a search of a molecule's shapes, with the learned potential OrbMol-v2 (63 atoms): 645 s on 8 vCPUs (AMD EPYC).", "rev-vdW-DF2 relaxation of a molecule in VASP, 3 runs (63 atoms): 1,187 to 3,147 s each on 16 vCPUs (AMD EPYC).", "single points on a molecule, up to r²SCAN+rVV10, in VASP (63 atoms): 766 s on 16 vCPUs (AMD EPYC).", "single points on a molecule, up to PBE0, in VASP (63 atoms): 611 s on 16 vCPUs (AMD EPYC)."]}